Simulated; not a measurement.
{"formula": "Sr5V3O12Br", "space_group": "P6_3/m", "property": "band gap under pressure", "method": {"name": "r²SCAN, from cells of slightly less and more volume with the shape and atoms relaxed, at 0 K", "program": "dft", "known_error": "In our tests of r²SCAN on nine mostly stiff crystals without moments, the gap's dE/d ln V was on average 1.0 eV from the measured one and its dE/dP 7 meV per GPa, though a soft crystal's error per GPa can be many times that."}, "notes": ["The remaining notes are on the crystal's structure and ground state.", "In our tests on thirteen oxides of pentavalent V, the gap in r²SCAN was from 13% narrower than the measured one to 30% wider, and more often wider."], "caution": "Some of these results are doubtful; see the notes after them.", "structure": {"cell": {"a": 10.353, "c": 7.271}, "sites": [["Sr", "4f", "1/3", "2/3", 0.0035], ["Sr", "6h", 0.2611, 0.005, 0.25], ["V", "6h", 0.4103, 0.3744, 0.25], ["O", "6h", 0.1531, 0.6598, 0.25], ["O", "6h", 0.532, 0.1343, 0.25], ["O", "12i", 0.0964, 0.3568, 0.5627], ["Br", "2b", 0, 0, 0]], "relaxed_in": "r²SCAN", "starting_structure": "a calculated one from the Materials Project"}, "values": {"gap_slope_with_pressure_meV_per_GPa": null, "gap_slope_with_log_volume_eV": null, "least_direct_gap_slope_with_log_volume_eV": null, "hydrostatic_bulk_modulus_GPa": 49.2}, "ground_state": {"method": "r²SCAN", "program": "dft", "energy_above_hull_meV_per_atom": 0, "band_gap_eV": 4.25, "magnetic_order": "none"}, "notes_on_the_results": {"notes": ["With 2% less and more volume (steps of 0.02 in ln V), and the shape and atoms relaxed, the pressure changes by +1.09 and −0.88 GPa, which is a bulk modulus of 49.2 GPa. Each 1% of volume changes a by 0.54% and c by −0.09%.", "The r²SCAN gap changes by +5 meV when squeezed and by −53 meV when stretched. Those make no single slope. The squeezed side alone gives a dE/d ln V of −0.25 eV and the stretched side −2.64, and neither counts as a result.", "The least direct gap changes by +34 meV when squeezed and by −51 meV when stretched. Those make no single slope. The squeezed side alone gives a dE/d ln V of −1.68 eV and the stretched side −2.55, and neither counts as a result."]}, "run_times": {"this_property": ["r²SCAN relaxation in a fixed cell, 7 runs (42 atoms, 80 k-points): from 20 s (2 steps) to 54 s (6 steps) on 16 vCPUs (AMD EPYC), summing to 4.0 min.", "r²SCAN single point with band energies, 3 runs (42 atoms, 36 k-points, bands at 23 k-points): 18 to 20 s each on 16 vCPUs (AMD EPYC), summing to 57 s.", "Together these used 79 vCPU-minutes."]}}